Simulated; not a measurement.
{"formula": "YScNi2Zn", "space_group": "Imm2", "property": "optical response and colour of a metal", "method": {"name": "r²SCAN", "program": "dft", "known_error": "In our tests on 21 metals, its reflectance near 633 nm missed the measured one by 4 percentage points in the median, but by 19 to 28 in copper, TiN and AuAl₂, and in an earlier test by 38 in VN."}, "notes": ["The spectrum is that of independent particles, without local fields or spin–orbit coupling. The free electrons' damping isn't calculated, but taken as 0.1 eV. The transitions between bands are smeared by 0.1 eV, and their lifetimes, which would smooth peaks and dips, are left out.", "A reflectance is a flat surface's at normal incidence, and the colour is that of its mirror reflection in daylight. They and ε are means over polarisations. The film is free-standing and has that mean ε, and the sunlight is AM1.5G. The sphere is far smaller than the wavelength, and a value for a range is a mean over photon energy. The dip is the lowest clear local minimum from 390 to 750 nm, and its place is only rough.", "The lowest plasmon is taken as the first energy at which ε₁ rises through zero with an ε₂ under 2, or under 5 if that zero is sharp. The strongest peak of energy loss can lie far higher. Over 8 eV ε₁ often grazes zero, so the plasmon can be many eV wide, and another zero could have counted. Its energy hasn't been tested against measurement."], "values": {"unscreened_plasma_energy_of_free_electrons_eV": 3.96, "least_unscreened_plasma_energy_over_polarisations_eV": 2.69, "polarisation_of_plasmon_and_onset": "along a", "lowest_plasmon_eV": 13.46, "interband_onset_eV": null, "reflectance_percent": {"450 nm": 51, "550 nm": 52, "633 nm": 52, "650 nm": 54}, "permittivity_at_633_nm": {"ε1": -1.9, "ε2": 18}, "dip_in_reflectance": {"wavelength_nm": 470, "reflectance_percent": 50}, "interband_ε2": {"0.5 eV": 50, "0.75 eV": 48, "1 eV": 36, "1.25 eV": 27, "1.5 eV": 23, "2 eV": 18, "3 eV": 14, "5 eV": 5.8}, "plasmonic_quality_−ε1/ε2_at_633_nm": 0.1, "colour_CIELAB": {"L*": 77, "a*": -2, "b*": 1, "C*": 2}, "sunlight_absorbed_by_an_opaque_piece_percent": 41, "daylight_through_a_10_nm_film_percent": 26, "width_of_hyperbolic_range_eV": 0.0, "absorption_of_a_small_sphere_in_water_um2_per_um3": {"400 to 700 nm": 16, "700 to 1350 nm": 5.7}, "mean_interband_ε2_from_800_to_2500_nm": 36}, "structure": {"cell": {"a": 4.153, "b": 5.235, "c": 7.81}, "sites": [["Y", "2a", 0, 0, 0], ["Sc", "2a", 0, 0, 0.4074], ["Ni", "4d", 0, 0.2699, 0.7021], ["Zn", "2b", 0, 0.5, 0.2028]], "relaxed_in": "r²SCAN", "starting_structure": "a calculated one from the Open Quantum Materials Database"}, "ground_state": {"method": "r²SCAN", "program": "dft", "energy_above_hull_meV_per_atom": 16, "magnetic_order": "none"}, "notes_on_the_results": {"notes": ["The free electrons' plasma energy is 3.96 eV (5.5 along a, 2.7 along b and 3.2 along c). The plasmon is given for light polarised along a, where the crystal conducts best. That polarisation's ε₁ first rises through zero at 2.03 eV, but with an ε₂ of 9.7 that is too damped to count as a plasmon. The lowest zero that is sharp, or has little loss, is the plasmon at 13.46 eV.", "For light polarised along a, the ε₂ of the transitions between bands is already over 1 at 0.3 eV, the lowest energy that is looked at, so no onset is given. A clear window, in which it stays under 1 just above the plasmon, is looked for only where the plasmon lies under 5 eV.", "At 633 nm, by axis, ε is −1.6 + 9.6i along a, −5.1 + 29i along b and 1.0 + 16i along c. Depending on the polarisation, it reflects 45% along a, 63% along b and 49% along c, a contrast of 17 points by the unrounded values.", "The absorption of a small sphere of it in water has no strong, clear peak between 0.5 and 5 eV, but rises to 84 μm² per μm³ by 5 eV. The sphere's plasmon needs ε₁ near −3.5 and a small ε₂.", "From 0.32 eV to 1.69 eV, ε₁ is negative for one polarisation and positive for another, and that is the widest of several such stretches. But to count as hyperbolic it has to be larger in size than ε₂ in both, and no such range is 0.05 eV wide. Within that stretch it comes nearest at 0.92 eV, where ε is −31 + 29i along a, 11 + 41i along b and −12 + 55i along c."]}, "run_times": {"this_property": ["r²SCAN single point with independent-particle optics (5 atoms, 756 k-points, 378-point k-mesh for the optics, 82 bands, k·p interpolation between the k-points): 97 s on 4 vCPUs (AMD EPYC)."]}}